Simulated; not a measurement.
{"formula": "Mg3Ga2S6", "space_group": "R3", "property": "Pockels effect", "method": {"name": "r²SCAN perturbation theory for χ⁽²⁾, the Raman tensors, the Born charges and the vibrations at Γ, in a clamped cell at 0 K and at low optical frequency", "program": "The DFT code, with our own scripts for combining those by Veithen, Gonze and Ghosez's formula", "known_error": "In our tests on ten bulk crystals with gaps over 1.5 eV in r²SCAN, a main entry was typically 16% from the measured one and 0.6 to 1.3 times it, but three or four times off against films of AlN and GaN, and other entries were rougher."}, "notes": ["r is in Voigt's notation, with x along a and z along c. Symmetry gives the entries that aren't listed, and all change sign in the inverted crystal.", "Each largest value is over all polarisations of the light and directions of the field. The field's sense, which isn't given, is the one that makes r positive, and its parts' signs follow that.", "A field E changes the refractive index n by −n³rE/2.", "The remaining notes are on the crystal's structure and ground state.", "The gap in r²SCAN is typically 20 to 30% too narrow, by our tests."], "structure": {"cell": {"a": 6.847, "c": 18.776}, "sites": [["Mg", "9b", 0.0048, 0.3163, 0], ["Ga", "3a", 0, 0, 0.1697], ["Ga", "3a", 0, 0, 0.5062], ["S", "3a", 0, 0, 0.2916], ["S", "3a", 0, 0, 0.6289], ["S", "3a", 0, 0, 0.9505], ["S", "9b", 0.0366, 0.3352, 0.1314]], "relaxed_in": "r²SCAN", "starting_structure": "a calculated one, made by putting other elements into a structure from the Materials Project or the Crystallography Open Database and relaxing it with the learned potential PET-OMat"}, "values": {"largest_r_pm_per_V": 2.41, "largest_n3r_pm_per_V": 22.2, "largest_n3r_over_the_permittivity_along_the_field_pm_per_V": 3.01, "of_the_largest_r": {"light_polarised": "at θ = 78° from z and φ = −56° from x", "field": "at θ = 75° from z and φ = −70° from x", "electrons_part_pm_per_V": 2.01, "ions_part_pm_per_V": 0.4, "clamped_permittivity_along_the_field": 7.38, "vibrations_that_give_most": [{"frequency_cm-1": 138, "part_pm_per_V": 0.44, "kinetic_energy": "56% on Ga and 41% on S"}]}, "r_pm_per_V": {"r11": -2.2, "r13": 0.67, "r51": 0.52, "r33": -0.44, "r41": 0.13, "r22": -0.09}, "electrons_parts_pm_per_V": {"r11": -1.81, "r13": 0.54, "r51": 0.55, "r33": -0.68, "r41": 0.0, "r22": 0.01}, "ions_parts_pm_per_V": {"r11": -0.39, "r13": 0.13, "r51": -0.03, "r33": 0.24, "r41": 0.13, "r22": -0.09}, "refractive_indices_for_light_polarised": {"across c": 2.098, "along c": 2.081}}, "ground_state": {"method": "r²SCAN", "program": "dft", "energy_above_hull_meV_per_atom": 54, "magnetic_order": "none"}, "notes_on_the_results": {"notes": ["The electrons' response keeps r²SCAN's own gap, which is about 2.6 eV on its k-mesh, though a mesh can miss the band edges. The cell is clamped, as above its acoustic resonances, so the part that a piezoelectric strain adds is left out.", "The product n³r is largest for about the same light and field as r.", "The ratio of n³r to the clamped permittivity along the field is largest for about the same light and field as r."]}, "run_times": {"this_property": ["r²SCAN DFPT Raman tensors and χ⁽²⁾ with their ground state (11 atoms, 4×4×4 k-mesh, further k-points of its own for the field's response): 2.1 min on 16 vCPUs (Intel Xeon).", "r²SCAN DFPT Γ-point phonons, permittivity and Born charges with their ground state (11 atoms, 4×4×4 k-mesh, further k-points of its own for the field's response): 37 s on 16 vCPUs (Intel Xeon).", "Together these used 44 vCPU-minutes."]}}